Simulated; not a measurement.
{"formula": "MnGa3", "space_group": "Pnma", "property": "altermagnetism and spin splitting", "method": {"name": "r²SCAN", "program": "The DFT code and BoltzTraP2 26.3.1", "known_error": "Its classing of a given order agreed with a second analysis for all 137 antiferromagnets in our tests, and r²SCAN overstated the largest splitting by 40% in the one metal that we set against photoemission (Yang et al., arXiv:2405.12575)."}, "notes": ["In the calculated order, spins are opposed in all of the Mn–Mn pairs at 3.33 Å and in none at 4.67 Å. The real crystal's pattern can be another.", "The remaining notes are on the crystal's structure and ground state.", "r²SCAN can give a metal moments that are too large, or that the real one lacks, and can choose the wrong order."], "caution": "The crystal's structure or ground state is in some doubt; see the notes after the results.", "values": {"is_altermagnet": true, "largest_spin_moment_within_a_sphere_μB": 2.9, "wave_type": "d", "mean_splitting_in_the_top_1_eV_of_filled_states_eV": 0.093, "mean_splitting_in_the_bottom_1_eV_of_empty_states_eV": 0.095, "largest_splitting_in_those_filled_states_eV": 0.473, "largest_spin_polarisation_of_a_current_percent": 11, "is_clearly_below_other_sorts_of_order": null, "best_other_order_less_best_altermagnet_meV_per_magnetic_atom": 8.7}, "structure": {"cell": {"a": 6.174, "b": 8.116, "c": 5.061}, "sites": [["Mn", "4c", 0.1548, 0.25, 0.1266], ["Ga", "4c", 0.5236, 0.25, 0.8752], ["Ga", "8d", 0.1852, 0.5292, 0.8964]], "relaxed_in": "r²SCAN", "starting_structure": "a guess, made by putting other elements into a known structure and scaling its cell"}, "ground_state": {"method": "r²SCAN", "program": "dft", "energy_above_hull_meV_per_atom": 77, "magnetic_order": "antiferromagnetic"}, "notes_on_the_results": {"notes": ["It is an altermagnet, of d-wave type. No translation or inversion takes one spin's atoms to the other's, but a twofold screw rotation does. So the two spins' bands are split, with a sign that changes across two surfaces through Γ. Of the orders that were searched, the best that isn't an altermagnet lies 8.7 meV per Mn higher. An order that alternates from cell to cell is no altermagnet. For each of the 7 distinct ways to double the cell, the one that is most like this order was also run, with no atom moved from this order's own relaxed structure. The lowest of those, which alternates across the (100) planes, lies 73 meV per Mn higher. The energy that is given for the best other order counts the lowest of the doubled cells too.", "The splittings leave out spin–orbit coupling, and are between each band and the same band of the other spin at its k-point. A mean splitting is over a mesh of 251 k-points that is skewed to keep off the planes where symmetry allows no splitting. The largest splitting found in the top 1 eV of the filled states is 0.47 eV, between −0.46 and +0.01 eV from the Fermi level, at a point near k = (0.33, 0, 0.36). Bands are paired in order of energy, which understates a splitting where they cross. By BoltzTraP2, at 300 K and with one relaxation time for both spins, a current is polarised by up to 11%, one way roughly along [1 0 2] and the other way roughly along [1 0 −2]. Here k is in the reciprocal axes of the conventional cell.", "The remaining notes are on the crystal's structure and ground state.", "Another structure of this formula, one built by analogy with a form of FeGa₃, in space group P4_2/mnm, lies 11 meV per atom below the crystal."]}, "run_times": {"this_property": ["r²SCAN single point with band energies (16 atoms, 336 k-points, bands at 125 k-points, spin-polarised): 41 s on 16 vCPUs (AMD EPYC).", "BoltzTraP2, band interpolation and Boltzmann transport for one spin (16 atoms, 8 bands, 250 irreducible k-points): 3 s on 16 vCPUs (AMD EPYC).", "r²SCAN single point, 8 runs (spin-polarised): from 21 s (16 atoms, 192 k-points) to 47 s (32 atoms, 96 k-points) on 16 vCPUs (AMD EPYC), summing to 4.7 min.", "Together these used 87 vCPU-minutes."]}}